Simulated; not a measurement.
{"formula": "Cs2Rb4ZnFeO5", "space_group": "Cm", "property": "Bader charges", "method": {"name": "r²SCAN+U (U = 2.5 eV on Fe), with Bader's analysis of the density", "program": "our DFT code", "known_error": "In our tests on over 100 crystals, our DFT code's and VASP's mean charges of an element differed by 0.01 e in the median, and by about 0.3 e at most, in perchlorates, where our DFT code's match a calculation with all the electrons."}, "notes": ["A Bader charge is not an oxidation state: in a salt it's usually smaller, and in an alloy it also counts how the atoms share the space.", "Our own script averages the atoms' charges, and gives any maximum of the density on a bond between two like atoms of a non-metal or metalloid to those atoms.", "The remaining notes are on the crystal's structure and ground state.", "In our tests on oxides, the gap in r²SCAN with a U missed measured ones by 0.5 eV on average, and was about as often too wide as too narrow.", "r²SCAN+U can choose the wrong magnetic order, or give one to a crystal that really has none."], "structure": {"cell": {"a": 7.142, "b": 11.977, "c": 7.031, "beta": 91.63}, "sites": [["Cs", "2a", 0, 0, 0], ["Cs", "2a", 0.3244, 0, 0.6055], ["Rb", "4b", 0.1532, 0.2643, 0.3022], ["Rb", "4b", 0.1616, 0.281, 0.8051], ["Zn", "2a", 0.4598, 0, 0.1139], ["Fe", "2a", 0.8576, 0, 0.493], ["O", "2a", 0.6631, 0, 0.3016], ["O", "4b", 0.3644, 0.1382, 0.0343], ["O", "4b", 0.4568, 0.3639, 0.5777]], "relaxed_in": "r²SCAN+U (U = 2.5 eV on Fe)", "starting_structure": "a calculated one from the Open Quantum Materials Database"}, "values": {"mean_charges_e": {"Cs": 0.78, "Rb": 0.8, "Zn": 1.07, "Fe": 1.13, "O": -1.39}, "mean_basin_volumes_Å3": {"Cs": 36.3, "Rb": 25.7, "Zn": 15.1, "Fe": 17.0, "O": 18.6}}, "ground_state": {"method": "r²SCAN+U", "program": "our DFT code", "energy_above_hull_meV_per_atom": 0, "magnetic_order": "antiferromagnetic"}, "run_times": {"this_property": ["Our DFT code, r²SCAN+U single point with Bader charges (26 atoms, 64 k-points, spin-polarised): 54 s on 16 vCPUs (AMD EPYC)."]}}